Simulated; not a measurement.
{"formula": "CoIrAs6", "space_group": "C2/m", "property": "electric field gradients and quadrupole couplings", "method": {"name": "r²SCAN", "program": "dft", "known_error": "These runs use's own PAW data, which differ from the ground state's."}, "notes": ["The gradients are for atoms at rest. Vzz is the tensor's principal value of largest size. A coupling is the size of eQVzz/h, for the isotope's tabulated quadrupole moment Q (Stone, IAEA, INDC(NDS)-0833, 2021). A site's number counts its element's sites in the structure's order.", "Spin–orbit coupling is left out, which can move the gradients at and beside Ir. In our tests it moved some heavy elements' by next to nothing, and Bi's in Bi₂Se₃ by over half.", "The remaining notes are on the crystal's structure and ground state.", "r²SCAN puts the magnetic metals Cr, Fe and Co too low in energy beside many of their compounds, so one that has been made can seem unstable, most of all where that element is among its competing phases."], "caution": "Some of these results are doubtful; see the notes after them.", "values": {"sites": {"Co": {"Vzz_1e21_V_per_m2": -2.4, "asymmetry": 0.42, "isotope": "59Co", "quadrupole_coupling_size_MHz": 24.4, "highest_NQR_line_MHz": 5.13}, "Ir": {"Vzz_1e21_V_per_m2": -3.65, "asymmetry": 0.63, "Vzz_axis": "at 24° to its shortest bond (to As)", "isotope": "191Ir", "quadrupole_coupling_size_MHz": 72.0, "highest_NQR_line_MHz": 38.3}, "As1": {"Vzz_1e21_V_per_m2": -15.0, "asymmetry": 0.83, "isotope": "75As", "quadrupole_coupling_size_MHz": 112, "highest_NQR_line_MHz": 62.3}, "As2": {"Vzz_1e21_V_per_m2": -13.1, "asymmetry": 0.47, "isotope": "75As", "quadrupole_coupling_size_MHz": 98.5, "highest_NQR_line_MHz": 51.1}, "As3": {"Vzz_1e21_V_per_m2": -14.3, "asymmetry": 0.67, "isotope": "75As", "quadrupole_coupling_size_MHz": 108, "highest_NQR_line_MHz": 57.7}, "As4": {"Vzz_1e21_V_per_m2": -14.3, "asymmetry": 0.66, "isotope": "75As", "quadrupole_coupling_size_MHz": 107, "highest_NQR_line_MHz": 57.4}}}, "structure": {"cell": {"a": 11.773, "b": 8.372, "c": 8.364, "beta": 134.69}, "sites": [["Co", "4e", 0.25, 0.25, 0], ["Ir", "4f", 0.25, 0.25, 0.5], ["As", "4i", 0.144, 0, 0.2938], ["As", "4i", 0.1508, 0, 0.9916], ["As", "8j", 0.0076, 0.3451, 0.6552], ["As", "8j", 0.1549, 0.3523, 0.1481]], "relaxed_in": "r²SCAN", "starting_structure": "a guess, made by putting other elements into another crystal's structure, and relaxing or resizing it with learned potentials"}, "ground_state": {"method": "r²SCAN", "program": "dft", "energy_above_hull_meV_per_atom": 12, "magnetic_order": "none"}, "notes_on_the_results": {"notes": ["By Löwdin's projections in the DFT code, Ir's d orbitals hold 8.00 electrons, and dxy + dx²−y² − (dxz + dyz)/2 − dz² is −0.04, with z along the axis of Vzz. These counts move charge from anions to cations, so they compare only between sites with like neighbours, and to about 0.03 electron. A positive imbalance makes Vzz more positive, but uneven p orbitals, which aren't counted, often outweigh it.", "The gradient at Ir is less sure than the known error says.", "At Co, As1, As2, As3 and As4, a coarser mesh of k-points may change the gradient by up to a quarter, or by 0.04 × 10²¹ V/m² where it is small.", "Where the asymmetry is near 1, Vzz's sign and axis say little.", "The remaining notes are on the crystal's structure and ground state.", "The ground state's bands, in r²SCAN, touch or overlap only slightly, and that functional can close a real gap."]}, "run_times": {"this_property": ["r²SCAN single point with electric field gradients (16 atoms, 9×9×9 k-mesh): 65 s on 16 vCPUs (Intel Xeon).", "r²SCAN single point with electric field gradients on a coarser k-mesh as a check (16 atoms, 288 k-points): 3.2 min on 4 vCPUs (Intel Xeon).", "r²SCAN single point (16 atoms, 288 k-points): 43 s on 16 vCPUs (Intel Xeon).", "Together these used 42 vCPU-minutes."]}}